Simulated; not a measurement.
{"formula": "SrMn2As2", "space_group": "P-3m1", "property": "cell", "units": {"volume": "Å³ per atom", "a": "Å", "c": "Å"}, "notes": ["A calculated cell leaves out zero-point and thermal expansion, unless its method names them.", "The starting structure is a calculated one from the Materials Project, with 5 atoms in the primitive cell.", "The ground states with a U are in PBE+U (U = 3.9 eV on Mn).", "Each ground state has the lowest of a few collinear magnetic orders, which needn't be the real crystal's.", "A method without structure_from relaxed the crystal itself. Its time sums all of its runs on this crystal, with any search of magnetic orders. A method with structure_from starts from that ground state, whose runs its time leaves out, and so does one with relaxed_again_from, which then relaxes the crystal by its own method. Runs on elements and free atoms, which many crystals share, are mostly left out too. Machines differ, so like runs' times can differ severalfold. K-points are counted before symmetry."], "calculated": {"the local density approximation": [{"method": "LDA", "program": "our DFT code", "values": {"volume": 19.67, "a": 3.997, "c": 7.107}, "magnetic_order": "antiferromagnetic", "vCPU_hours": 0.58, "longest_run": "Our DFT code, LDA single point with band energies (5 atoms, 1,029 k-points, bands at 320 k-points, spin-polarised): 23 s on 16 vCPUs (Intel Xeon)"}], "GGAs": [{"method": "AM05", "program": "VASP 6.6.1", "values": {"volume": 21.18, "a": 4.123, "c": 7.194}, "magnetic_order": "antiferromagnetic"}, {"method": "BLYP", "program": "our DFT code", "values": {"volume": 23.82, "a": 4.319, "c": 7.372}, "magnetic_order": "antiferromagnetic", "vCPU_hours": 0.63, "longest_run": "Our DFT code, BLYP single point with band energies (5 atoms, 1,176 k-points, bands at 238 k-points, spin-polarised): 22 s on 16 vCPUs (Intel Xeon)"}, {"method": "PBE", "program": "our DFT code", "values": {"volume": 22.49, "a": 4.225, "c": 7.273}, "magnetic_order": "antiferromagnetic", "vCPU_hours": 1.1, "longest_run": "Our DFT code, PBE relaxation (10 atoms, 200 k-points, spin-polarised, 6 steps): 33 s on 16 vCPUs (AMD EPYC)"}, {"method": "PBEsol", "program": "our DFT code", "values": {"volume": 21.04, "a": 4.114, "c": 7.175}, "magnetic_order": "antiferromagnetic", "vCPU_hours": 0.61, "longest_run": "Our DFT code, PBEsol single point (10 atoms, 676 k-points, spin-polarised): 17 s on 16 vCPUs (Intel Xeon)"}, {"method": "revPBE", "program": "our DFT code", "values": {"volume": 23.35, "a": 4.288, "c": 7.334}, "magnetic_order": "antiferromagnetic", "vCPU_hours": 0.93, "longest_run": "Our DFT code, revPBE single point (20 atoms, 144 k-points, spin-polarised, light settings): 34 s on 16 vCPUs (Intel Xeon)"}, {"method": "RPBE", "program": "our DFT code", "values": {"volume": 23.65, "a": 4.307, "c": 7.359}, "magnetic_order": "antiferromagnetic", "vCPU_hours": 0.37, "longest_run": "Our DFT code, RPBE relaxation (5 atoms, 405 k-points, spin-polarised, 12 steps): 20 s on 4 vCPUs (AMD EPYC)"}], "GGAs with dispersion forces": [{"method": "BEEF-vdW", "program": "VASP 6.6.1", "values": {"volume": 23.49, "a": 4.308, "c": 7.308}, "magnetic_order": "antiferromagnetic"}, {"method": "optB86b-vdW", "program": "VASP 6.6.1", "values": {"volume": 21.82, "a": 4.18, "c": 7.207}, "magnetic_order": "antiferromagnetic"}, {"method": "optB88-vdW", "program": "VASP 6.6.1", "values": {"volume": 22.24, "a": 4.213, "c": 7.233}, "magnetic_order": "antiferromagnetic"}, {"method": "PBE+D3", "program": "our DFT code", "values": {"volume": 21.44, "a": 4.151, "c": 7.183}, "magnetic_order": "antiferromagnetic", "vCPU_hours": 0.54, "longest_run": "Our DFT code, PBE+D3 single point with band energies (5 atoms, 972 k-points, bands at 238 k-points, spin-polarised): 27 s on 4 vCPUs (AMD EPYC)"}, {"method": "rev-vdW-DF2", "program": "VASP 6.6.1", "values": {"volume": 21.89, "a": 4.185, "c": 7.216}, "magnetic_order": "antiferromagnetic"}, {"method": "revPBE+D3", "program": "our DFT code", "values": {"volume": 21.32, "a": 4.145, "c": 7.163}, "magnetic_order": "antiferromagnetic", "vCPU_hours": 0.8, "longest_run": "Our DFT code, revPBE+D3 single point with band energies (5 atoms, 972 k-points, bands at 765 k-points, spin-polarised): 32 s on 16 vCPUs (AMD EPYC)"}, {"method": "rVV10", "program": "VASP 6.6.1", "values": {"volume": 22.61, "a": 4.231, "c": 7.293}, "magnetic_order": "antiferromagnetic"}, {"method": "vdW-DF-cx", "program": "VASP 6.6.1", "values": {"volume": 21.52, "a": 4.158, "c": 7.186}, "magnetic_order": "antiferromagnetic"}, {"method": "vdW-DF2", "program": "VASP 6.6.1", "values": {"volume": 24.38, "a": 4.359, "c": 7.409}, "magnetic_order": "antiferromagnetic"}, {"method": "vdW-DF3-opt2", "program": "VASP 6.6.1", "values": {"volume": 21.72, "a": 4.172, "c": 7.206}, "magnetic_order": "antiferromagnetic"}], "meta-GGAs": [{"method": "LAK", "program": "VASP 6.6.1", "values": {"volume": 24.35, "a": 4.366, "c": 7.374}, "magnetic_order": "antiferromagnetic"}, {"method": "MS2", "program": "VASP 6.6.1", "values": {"volume": 22.57, "a": 4.242, "c": 7.241}, "magnetic_order": "antiferromagnetic"}, {"method": "revTPSS", "program": "VASP 6.6.1", "values": {"volume": 22.12, "a": 4.2, "c": 7.241}, "magnetic_order": "antiferromagnetic"}, {"method": "r²SCAN", "program": "our DFT code", "values": {"volume": 23.22, "a": 4.293, "c": 7.276}, "magnetic_order": "antiferromagnetic", "vCPU_hours": 0.49, "longest_run": "Our DFT code, r²SCAN single point with band energies (5 atoms, 375 k-points, bands at 139 k-points, spin-polarised): 22 s on 4 vCPUs (AMD EPYC)"}, {"method": "r²SCAN", "program": "VASP 6.6.1", "values": {"volume": 23.23, "a": 4.293, "c": 7.278}, "magnetic_order": "antiferromagnetic"}, {"method": "r²SCAN+D4", "program": "our DFT code", "values": {"volume": 23.46, "a": 4.305, "c": 7.308}, "magnetic_order": "antiferromagnetic", "vCPU_hours": 0.5, "longest_run": "Our DFT code, r²SCAN+D4 single point with band energies (5 atoms, 375 k-points, bands at 139 k-points, spin-polarised): 21 s on 4 vCPUs (AMD EPYC)"}, {"method": "r²SCAN+rVV10", "program": "our DFT code", "values": {"volume": 22.88, "a": 4.271, "c": 7.24}, "magnetic_order": "antiferromagnetic", "vCPU_hours": 0.6, "longest_run": "Our DFT code, r²SCAN+rVV10 single point (20 atoms, 80 k-points, spin-polarised, light settings): 16 s on 16 vCPUs (Intel Xeon)"}, {"method": "SCAN", "program": "VASP 6.6.1", "values": {"volume": 22.76, "a": 4.264, "c": 7.225}, "magnetic_order": "antiferromagnetic"}], "functionals with a Hubbard U": [{"method": "PBE+U", "program": "our DFT code", "values": {"volume": 24.71, "a": 4.4, "c": 7.372}, "magnetic_order": "antiferromagnetic", "vCPU_hours": 0.32, "longest_run": "Our DFT code, PBE+U single point with band energies (5 atoms, 375 k-points, bands at 139 k-points, spin-polarised): 18 s on 4 vCPUs (AMD EPYC)"}], "hybrid functionals": [{"method": "B3LYP", "program": "our DFT code", "values": {"volume": 24.68, "a": 4.389, "c": 7.398}, "magnetic_order": "antiferromagnetic", "vCPU_hours": 1.9, "longest_run": "Our DFT code, B3LYP relaxation (5 atoms, 75 k-points, spin-polarised, 5 steps): 1.7 min on 16 vCPUs (Intel Xeon)"}, {"method": "HSE06", "program": "our DFT code", "values": {"volume": 23.91, "a": 4.343, "c": 7.32}, "magnetic_order": "antiferromagnetic", "vCPU_hours": 1.7, "longest_run": "Our DFT code, HSE06 relaxation (5 atoms, 75 k-points, spin-polarised, 5 steps): 50 s on 16 vCPUs (AMD EPYC)"}, {"method": "HSEsol", "program": "our DFT code", "values": {"volume": 23.09, "a": 4.293, "c": 7.233}, "magnetic_order": "antiferromagnetic", "vCPU_hours": 2.3, "longest_run": "Our DFT code, HSEsol relaxation (5 atoms, 75 k-points, spin-polarised, 5 steps): 1.9 min on 16 vCPUs (AMD EPYC)"}, {"method": "PBE0", "program": "our DFT code", "values": {"volume": 23.88, "a": 4.342, "c": 7.315}, "magnetic_order": "antiferromagnetic", "vCPU_hours": 1.8, "longest_run": "Our DFT code, PBE0 relaxation (5 atoms, 75 k-points, spin-polarised, 5 steps): 59 s on 16 vCPUs (Intel Xeon)"}, {"method": "r²SCAN0", "program": "our DFT code", "values": {"volume": 24.03, "a": 4.352, "c": 7.326}, "magnetic_order": "antiferromagnetic", "vCPU_hours": 1.5, "longest_run": "Our DFT code, r²SCAN0 relaxation (5 atoms, 75 k-points, spin-polarised, 5 steps): 38 s on 16 vCPUs (AMD EPYC)"}, {"method": "r²SCANh", "program": "our DFT code", "values": {"volume": 23.62, "a": 4.324, "c": 7.296}, "magnetic_order": "antiferromagnetic", "vCPU_hours": 1.4, "longest_run": "Our DFT code, r²SCANh single point (5 atoms, 75 k-points, spin-polarised): 30 s on 16 vCPUs (Intel Xeon)"}]}, "without_a_value": [{"methods": ["OFR2 in VASP"], "why": "It gave no result. The electrons did not reach self-consistency."}]}